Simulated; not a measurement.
{"formula": "LiGdTe2", "space_group": "R-3m", "property": "effective masses", "method": {"name": "r²SCAN+rVV10 without spin–orbit coupling or phonons, as the bare bands' conductivity masses, averaged over each edge's carriers at 300 K", "program": "The DFT code and BoltzTraP2 26.3.1", "known_error": "We have no test on magnets, whose masses depend strongly on the functional."}, "notes": ["A carrier's mass is the harmonic mean over directions.", "The distance to the next band is the least at one k-point, among the states within 0.1 eV of the edge.", "The masses are averaged over magnetic domains.", "Spin–orbit coupling on its heavy atoms can change the masses markedly.", "The moments are held in their order, which a real crystal may have lost at 300 K. Another order, even of nearly the same energy, can halve or double a heavy mass.", "The remaining notes are on the crystal's structure and ground state.", "The gap in r²SCAN+rVV10 is typically 20 to 30% too narrow, by our tests.", "With spin–orbit coupling a gap in r²SCAN+rVV10 is usually too narrow, so it needn't be nearer the real one than the gap without.", "r²SCAN+rVV10 can choose the wrong magnetic order, or give one to a crystal that really has none."], "values": {"electron_mass_mₑ": 0.44, "electron_masses_by_direction_mₑ": {"in the ab plane": 0.41, "along c": 0.52}, "electron_density_of_states_mass_mₑ": 0.77, "effective_density_of_conduction_states_at_300_K_per_cm3": 1.7e+19, "distance_to_the_next_conduction_band_of_its_spin_eV": 0.44, "hole_mass_mₑ": 0.62, "hole_masses_by_direction_mₑ": {"in the ab plane": 1.5, "along c": 0.29}, "hole_density_of_states_mass_mₑ": 1.6, "effective_density_of_valence_states_at_300_K_per_cm3": 5.2e+19, "distance_to_the_next_valence_band_of_its_spin_eV": 0.01}, "structure": {"cell": {"a": 4.359, "c": 21.055}, "sites": [["Li", "3a", 0, 0, 0], ["Gd", "3b", 0, 0, 0.5], ["Te", "6c", 0, 0, 0.2524]], "relaxed_in": "r²SCAN+rVV10", "starting_structure": "a calculated one, made by putting other elements into a structure from the Materials Project or the Crystallography Open Database and relaxing it with the learned potential PET-OMat"}, "ground_state": {"method": "r²SCAN+rVV10", "program": "dft", "energy_above_hull_meV_per_atom": 0, "magnetic_order": "antiferromagnetic"}, "notes_on_the_results": {"notes": ["The magnetic cell is twice as large as the crystal's primitive cell. That folds the bands, so the next band can be the same one, brought from another wavevector."]}, "run_times": {"this_property": ["r²SCAN+rVV10 single point with band energies, 6 runs (8 atoms, 196 k-points, spin-polarised): from 10 s (bands at 1 k-point) to 29 s (bands at 320 k-points) on 16 vCPUs (AMD EPYC), summing to 2.1 min.", "BoltzTraP2, band interpolation and Boltzmann transport (8 atoms, 10 bands, 585 irreducible k-points): 8 s on 4 vCPUs (Intel Xeon).", "Together these used 35 vCPU-minutes."]}}